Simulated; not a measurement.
{"formula": "Ba2SrUO6", "space_group": "R-3", "property": "point defect", "of": {"defect": "Ba vacancy"}, "method": {"name": "r²SCAN supercell at one k-point, searched from several starting structures in PBEsol, corrected for its size, and set against HSE06's band edges", "program": "VASP 6.6.1, with our DFT code for the band edges and the permittivity, and pydefect 0.10.1 for the correction", "known_error": "This sort of defect wasn't checked systematically, but donors' levels deeper than 0.1 eV were 0.4 eV from measured ones on average, and anion vacancies' 0.6 eV, and localised holes were up to 0.8 eV too deep; formation energies were 0.5 eV off for Schottky and Frenkel pairs, nearly all in halides, and a like calculation of neutral oxygen vacancies was 0.8 eV off."}, "notes": ["Charges from +2 to −2 were calculated, in a supercell of 60 atoms whose images lie 10.7 Å apart. There, at one mean-value k-point, away from Γ, VASP relaxed 20 defect structures with PBEsol, and then, with r²SCAN, the best at each charge that the defect held. A relaxation stops, often at its first step in the second functional, once it is predicted to gain under 4 meV more in the first or 8 meV in the second, and that gain is counted. One that runs out of steps may have up to 50 meV left. The size correction (after Kumagai and Oba) uses a static permittivity of 14 to 35 by axis.", "The remaining notes are on the crystal's structure and ground state.", "A real form can lie above another if it is made at high pressure or temperature. DFT can also misrank two forms, as r²SCAN puts rutile above anatase, and hcp Co above bcc.", "Where empty 5f levels set the gap, that in r²SCAN can be far narrower than a hybrid functional's, and we haven't tested it against measurement.", "With spin–orbit coupling a gap in r²SCAN is usually too narrow, so it needn't be nearer the real one than the gap without."], "caution": "Some of these results are doubtful; see the notes after them.", "values": {"host_band_gap_eV": 4.21, "stable_charges": [0, -1, -2], "transition_levels": [{"charges": "0/-1", "above_valence_band_eV": 0.82, "below_conduction_band_eV": 3.39}, {"charges": "-1/-2", "above_valence_band_eV": 0.92, "below_conduction_band_eV": 3.29, "kind": "hole localised at the defect"}], "formation_energy_with_fermi_level_at_valence_band_top_eV": {"0": 3.69, "-1": 4.52, "-2": 5.43}, "formation_energy_with_fermi_level_in_mid_gap_eV": 1.22, "growth_for_these_energies": {"favours_the_defect": "most", "chemical_potentials_from_elements_at_0_K_eV": {"Ba": -5.15}, "in_equilibrium_with": ["O₂ gas at 1000 K and 1 bar", "solid Ba₂UO₅ from Alexandria", "solid BaSr₄U₃O₁₄ from the Materials Project"]}, "opposite_growth": {"chemical_potentials_from_elements_at_0_K_eV": {"Ba": -1.47}, "in_equilibrium_with": ["solid BaO from the Materials Project", "solid SrO from the Materials Project", "solid Ba₃SrU₂O₉ (structure by analogy)"], "adds_to_formation_energy_eV": 3.68}, "unpaired_electrons": {"0": 0, "-1": 1, "-2": 0}}, "structure": {"cell": {"a": 6.331, "c": 15.067}, "sites": [["Ba", "6c", 0, 0, 0.2539], ["Sr", "3a", 0, 0, 0], ["U", "3b", 0, 0, 0.5], ["O", "18f", 0.0352, 0.4366, 0.246]], "relaxed_in": "r²SCAN", "starting_structure": "a calculated one from the Materials Project"}, "ground_state": {"method": "r²SCAN", "program": "our DFT code", "energy_above_hull_meV_per_atom": 7, "magnetic_order": "none"}, "notes_on_the_results": {"notes": ["The perfect crystal gains by a distortion that a defect or a carrier set off in another calculation, so it is probably unstable at 0 K, and these numbers are for the undistorted form.", "Aligned by the mean electrostatic potential, HSE06's valence-band top lies 0.78 eV below r²SCAN's, and its conduction-band bottom 0.91 eV above r²SCAN's, whose gap is 2.53 eV with the supercell's settings. These values leave out spin–orbit coupling, which narrows the ground state's gap by 0.32 eV. Unless it is said below, a deep level stays put while those edges move, so its depth changes by that edge's shift.", "At the level (−1/−2) the hole is localised on and around one U (one with 6 O neighbours). Its energy is taken from the orbital that it empties, in the distorted cell with that orbital filled, since r²SCAN would spread it out, and moves with the valence-band top from r²SCAN to HSE06. In our tests holes that spread this far over their neighbours came out 0.2 to 0.3 eV too deep in a cell of the usual size.", "At a charge of −2, its 6 nearest O (at first 2.66 to 3.04 Å away) move about 0.3 Å outwards. At a charge of 0, one O atom nearby moves 1.5 Å, and then has 1 O at 1.50 Å, while 3 other O atoms move 0.7 to 0.9 Å. At a charge of −1 the defect has the localised hole. 25% of its orbital is on one U, with 66% in all on six O nearby. The U's 6 bonds to O, of 2.03 to 2.11 Å, shorten by between 0.02 and 0.06 Å.", "The following capture's numbers are only for information, and aren't settled, since the carrier is loosely trapped, and in GaN such a one's emission came out 0.8 eV too low. At a charge of −1 the defect can capture an electron from the conduction-band bottom, which frees 3.30 eV. The atoms then move, by 7.9 amu^½ Å in mass-weighted distance, and give 0.76 eV to phonons, so the emission peaks at 2.54 eV. Of that relaxation, 0.40 eV is the correction for the cell's size, mostly for the ions' polarisation beyond it. The motion and its forces are only those within the cell. By the forces that set off that motion, the phonons' mean energy is 77 meV, and so the Huang–Rhys factor is 9.9. That makes the band 0.57 eV wide at half its height in the cold, and 0.60 eV at 300 K. The two states' parabolas cross 2.1 eV up, which is the classical barrier to capture without light. Any error in HSE06's gap passes into these energies.", "At a charge of +2, +1 and 0 at least one starting structure didn't settle, or rearranged the whole cell, and is left out. At a charge of 0 or above, the vacancy's holes can bond the anions around it in many ways. So further starting structures brought those anions together, or moved one towards the empty site. The most promising new structures, if any, were also relaxed in r²SCAN, and count where it finds them clearly lower. A still lower one isn't ruled out. Much of the conduction-band bottom lies on U, whose 5f levels r²SCAN misplaces, so the defect's levels are less sure than usual.", "Whether the perfect crystal traps a hole as deeply isn't known.", "O₂ is taken as no richer than at 1000 K and 1 bar, and all else is at 0 K. With the Fermi level less than 1.50 eV below the conduction-band bottom its energy is below zero, so it would form until it had pushed the Fermi level back.", "The charge −1 is stable by only 0.05 eV, which is within this method's error, so it may not be stable at all. Only the nearest neighbours are listed, so longer bonds may be left out. HSE06 often makes so wide a gap too narrow, by a few tenths of an eV or, in the widest, by over 2 eV, so levels may lie further from one edge or both than is given, and one just inside the true gap may be missed. The edges' error also passes into the formation energies of charged states, and of those with a shallow or localised carrier.", "The remaining notes are on the crystal's structure and ground state.", "The crystal lies 7 meV per atom above another structure of this formula, one from the Materials Project in space group P2_1/c."]}, "run_times": {"this_property": ["Our DFT code, r²SCAN single point (10 atoms, 4×4×4 k-mesh): 6 s on 4 vCPUs (AMD EPYC).", "Our DFT code, HSE06 single point with band energies (10 atoms, 4×4×4 k-mesh, bands at 1 k-point): 36 s on 16 vCPUs (Intel Xeon).", "Our DFT code, r²SCAN single point with band energies (10 atoms, 5×5×5 k-mesh, bands at 4 k-points): 4 s on 4 vCPUs (AMD EPYC).", "Our DFT code, r²SCAN DFPT Γ-point phonons, permittivity and Born charges with their ground state (10 atoms, 98 k-points, 256-point k-mesh for the field's response in a reduced basis, 640-point k-mesh for the sum of the electric susceptibility): 6.8 min on 16 vCPUs (Intel Xeon).", "pydefect, finite-size charge corrections, 26 runs: 2 to 6 s each on 4 vCPUs (AMD EPYC), summing to 76 s.", "Its runs, timed or not, include those on the perfect crystal, and any on an element, but not those behind its hull of competing phases."]}}